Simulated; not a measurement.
{"formula": "Ge2N3H", "space_group": "Cmc2_1", "property": "relaxed structure and formation energy", "method": {"name": "r²SCAN", "program": "dft", "known_error": "On compounds other than oxides and halides in our tests, it missed measured formation enthalpies by 0.06 eV per atom and volumes by 1.6% on average. Its competing phases and elements may have used any of our builds. Put on one zero, their energies agreed within 0.13 meV per atom in nine of ten, but about one magnetic run in fifty ended in another state."}, "notes": ["A learned potential took the relaxation's first steps, and DFT finished it. No distortion of lower symmetry was looked for, except any that an order of spins or orbitals brings, so the crystal may be unstable against one.", "The hull is built from a list of measured and predicted phases of these elements, in the same method. Most of those were relaxed by a learned potential and then loosely by DFT, which in a few left the potential's cell as it was.", "A label such as N1 counts that element's sites, in the structure's order.", "The formation energy is relative to diamond Ge, N₂ molecules and H₂ molecules.", "Our list of phases has no other structure of this formula, so none was compared.", "The gap in r²SCAN is typically 20 to 30% too narrow, by our tests."], "structure": {"cell": {"a": 9.667, "b": 5.655, "c": 5.077}, "sites": [["Ge", "8b", 0.1719, 0.1648, 0], ["N", "4a", 0, 0.2836, 0.0678], ["N", "8b", 0.2021, 0.1286, 0.6462], ["H", "4a", 0, 0.3897, 0.23]], "relaxed_in": "r²SCAN", "before_relaxation": {"source": "a calculated one, made by putting other elements into a structure from the Materials Project or the Crystallography Open Database and relaxing it with the learned potential PET-OMat", "space_group": "Cmc2_1", "cell": {"a": 9.748, "b": 5.712, "c": 5.126}, "sites": [["Ge", "8b", 0.1717, 0.165, 0], ["N", "4a", 0, 0.287, 0.0631], ["N", "8b", 0.2015, 0.1286, 0.6459], ["H", "4a", 0, 0.3981, 0.2209]]}}, "values": {"formation_energy_eV_per_atom": -0.211, "energy_above_hull_meV_per_atom": 0, "cohesive_energy_eV_per_atom": 4.29, "band_gap_eV": 3.54, "gap_is_direct": false, "least_direct_gap_eV": 3.75, "density_g_per_cm3": 4.51, "volume_Å3_per_atom": 11.56, "magnetic_order": "none", "dimensions_of_bonding": 3, "is_polar": true, "nearest_neighbours_Å": {"N–H": 1.02, "Ge–N": 1.83}, "neighbours": {"Ge": "4 N (2 at 1.83 and 2 at 1.84 Å) [GeN₄ tetrahedron, angles 106 to 114°]", "N1": "1 H at 1.02 Å and 2 Ge at 1.83 Å (Ge–N–Ge 131°)", "N2": "3 Ge (1 at 1.83 and 2 at 1.84 Å)", "H": "1 N at 1.02 Å, facing 1 N at 2.52 Å (N–H···N 169°)"}, "shortest_distances_of_other_pairs_Å": {"Ge–Ge": 3.11}, "lowest_mixture_of_other_formulas": [{"formula": "Ge3N4", "space_group": "P6_3/m", "share_of_atoms": 0.778, "formation_energy_eV_per_atom": -0.164, "structure_is_from": "the Materials Project"}, {"formula": "NH3", "space_group": "P2_13", "share_of_atoms": 0.222, "formation_energy_eV_per_atom": -0.34, "structure_is_from": "the Materials Project"}], "energy_above_that_mixture_meV_per_atom": -8}, "notes_on_the_results": {"notes": ["Through its 4 N, Ge shares corners with 7 Ge (Ge–N–Ge 115 to 131°).", "The relaxed crystal is itself among the listed phases, one from our own calculations.", "No moments survive from a start with parallel spins.", "The band gap is indirect, from a point near k = (1, 0.07, 0) to Γ. The least direct gap lies at Γ. Here k is in the reciprocal axes of the conventional cell."]}, "run_times": {"relaxation_and_ground_state": ["The learned potential PET-MAD, first guess at the structure, which DFT may not use (12 atoms): 12 s on 4 vCPUs (AMD EPYC).", "r²SCAN single point, 2 runs (12 atoms): 20 s (72 k-points, spin-polarised) and 25 s (256 k-points) on 4 vCPUs (Intel Xeon).", "r²SCAN relaxation (12 atoms, 72 k-points, 6 steps): 30 s on 4 vCPUs (Intel Xeon).", "r²SCAN single point with band energies, 3 runs (12 atoms, 72 k-points): from 7 s (bands at 8 k-points) to 36 s (bands at 84 k-points) on 4 vCPUs, summing to 51 s.", "Together these used 9.2 vCPU-minutes."]}}